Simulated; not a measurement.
{"formula": "Sr4ScMoO8", "space_group": "P2/m", "property": "lattice thermal conductivity", "of": {"temperature_K": 300}, "method": {"name": "harmonic phonons by finite displacements in r²SCAN+U", "program": "Our DFT code for the forces and phonopy 4.13 for the interpolation, with our own scripts for the force constants and sums", "known_error": "In our tests of r²SCAN, 11 of 136 crystals with a measured structure had an imaginary mode, and in 7 crystals whose lowest mode was at 20i to 73i cm⁻¹, VASP's lay within 9 cm⁻¹ of it."}, "notes": ["Wavevectors q are in the reciprocal axes of the conventional cell.", "The remaining notes are on the crystal's structure and ground state.", "The gap in r²SCAN+U may be too narrow, but a U on Mo or W can also open a gap in a crystal that is really a metal.", "r²SCAN+U can choose the wrong magnetic order, or give one to a crystal that really has none.", "A U can give moments to a compound with one d electron that really has none, as it does the metal SrVO₃, and VO₂, whose ions really pair.", "With a U, an order of the d orbitals can distort a crystal far more than it really does."], "caution": "Some of these results are doubtful; see the notes after them.", "structure": {"cell": {"a": 5.594, "b": 5.672, "c": 6.946, "beta": 113.46}, "sites": [["Sr", "2m", 0.3542, 0, 0.7046], ["Sr", "2n", 0.1491, 0.5, 0.2939], ["Sc", "1a", 0, 0, 0], ["Mo", "1e", 0.5, 0.5, 0], ["O", "2m", 0.1695, 0, 0.3297], ["O", "2n", 0.3419, 0.5, 0.6805], ["O", "4o", 0.2574, 0.2566, 0.9963]], "relaxed_in": "r²SCAN+U (U = 2.7 eV on Mo)", "starting_structure": "a guess, made by putting other elements into another crystal's structure, and relaxing or resizing it with learned potentials"}, "values": {"conductivity_W_per_m_K": null}, "ground_state": {"method": "r²SCAN+U", "program": "our DFT code", "energy_above_hull_meV_per_atom": 7, "magnetic_order": "antiferromagnetic", "kind_of_order_is_decided_in_this_method": false}, "notes_on_the_results": {"notes": ["Those differ slightly, which adds to the error of any difference between the runs, and can by itself fail a check.", "No conductivity was calculated, since the Boltzmann equation needs every phonon to be real.", "There are imaginary modes at 8 of the 8 wavevectors that were calculated. The lowest calculated mode is 432i cm⁻¹ at q = (0, 1/2, 0). It has 92% of its kinetic energy on O, and moves the atoms mostly along a. O moves furthest. So the crystal, as calculated, would distort at 0 K.", "In a magnet with a gap, an imaginary mode of over half the spectrum's highest frequency may mean that the electrons' calculated state is itself unstable, or nearly so, to another order of charges or orbitals. Its size may then be far off, and it needn't show that the real crystal distorts.", "Its d or f orbitals are ordered, and how its modes split depends on which of their states the search found.", "The remaining notes are on the crystal's structure and ground state.", "The crystal's structure is within 0.1 Å of space group Cmmm.", "The crystal's relaxation began in space group Cmmm with 14 atoms in the primitive cell, and didn't keep that symmetry.", "The magnetic order is undecided, since the lowest states are too close to rank with confidence.", "The gap depends on the order: in r²SCAN+U and on the same k-points, another state, with a net moment of 1.0 μB per formula unit, has a gap that is 0.11 eV narrower."]}, "run_times": {"this_property": ["Our DFT code, r²SCAN+U single point, 121 runs (spin-polarised): from 39 s (28 atoms, 144 k-points) to 4.6 min (56 atoms, 72 k-points) on 16 vCPUs (AMD EPYC), summing to 4.4 h.", "Our DFT code, PBEsol+U single point, 2 runs (28 atoms, 24 k-points, spin-polarised): 23 to 28 s each on 4 vCPUs (AMD EPYC).", "Our DFT code, PBEsol+U search for the lowest filling of the orbitals (28 atoms, 8 k-points, spin-polarised, light settings): 1.9 min on 4 vCPUs (AMD EPYC).", "Our DFT code, PBEsol+U relaxation, 2 runs (28 atoms, spin-polarised): 97 s (100 k-points, 22 steps) and 1.7 min (48 k-points, 27 steps) on 16 vCPUs (AMD EPYC).", "Our DFT code, PBEsol+U single point (28 atoms, 128 k-points, spin-polarised): 62 s on 16 vCPUs (AMD EPYC).", "Our DFT code, PBEsol+U single point with band energies, 2 runs (28 atoms, 100 k-points, spin-polarised): 21 s (bands at 25 k-points) and 44 s (bands at 126 k-points) on 16 vCPUs (AMD EPYC).", "Our DFT code, PBEsol+U DFPT permittivity and Born charges with their ground state (28 atoms, 60 k-points, further k-points of its own for the field's response, spin-polarised): 3.2 min on 16 vCPUs (AMD EPYC).", "phonopy, phonon spectrum and thermal properties from given force constants (14 atoms): 3 s on 4 vCPUs (AMD EPYC).", "phonopy, phonon density of states from given force constants (14 atoms): 3 s on 4 vCPUs (AMD EPYC).", "Together these used 72 vCPU-hours."]}}